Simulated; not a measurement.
{"formula": "Ba2NiPtO6", "space_group": "P-3m1", "property": "Seebeck coefficient against doping and temperature", "of": {"carriers": "electrons"}, "method": {"name": "Boltzmann equation at a constant relaxation time, on r²SCAN+U's bands with spin–orbit coupling", "program": "The DFT code and BoltzTraP2 26.3.1", "known_error": "In our only tests with gaps over 1 eV in r²SCAN, on three oxides and TiCoSb, whose gaps reach 2.2 eV, it fell short of all 14 measured coefficients, typically by a third."}, "notes": ["BoltzTraP2 interpolated the bands from 57 k-points that symmetry leaves distinct, and misses further points near the edges by about 1 meV.", "Each mass is that of one parabolic band with as many electrons and the same conductivity or Seebeck coefficient. Those are of the electrons alone, and count the undoped crystal's own among them.", "The values without an axis are for grains of all orientations side by side.", "While one sign of carrier conducts, the coefficient depends on how the relaxation time changes with energy, and not on its length. The second set of values has scattering in proportion to the density of states, which in doped crystals missed measurements by more, nearly always falling short, and sometimes had the wrong sign.", "Doping only moves the Fermi level in the static crystal's bands, which is crude at 10²¹ per cm³. Phonon drag and polarons are left out, and whether the crystal can be so doped or so heated isn't calculated.", "The remaining notes are on the crystal's structure and ground state.", "In a compound of low-spin Fe, Co or Ni without moments, the gap in r²SCAN+U can be too wide as well as too narrow.", "With spin–orbit coupling a gap in r²SCAN+U is usually too narrow, so it needn't be nearer the real one than the gap without."], "caution": "Some of these results are doubtful; see the notes after them.", "structure": {"cell": {"a": 5.672, "c": 5.134}, "sites": [["Ba", "2d", "1/3", "2/3", 0.2148], ["Ni", "1a", 0, 0, 0], ["Pt", "1b", 0, 0, 0.5], ["O", "6i", 0.1495, 0.8505, 0.7703]], "relaxed_in": "r²SCAN+U (U = 2.4 eV on Ni)", "starting_structure": "a calculated one from the Alexandria database"}, "values": {"net_doping_per_cm3": [1e+18, 1e+19, 1e+20, 1e+21], "seebeck_coefficient_microvolt_per_K": {"300 K": [-678, -480, -284, -105], "600 K": [-752, -554, -356, -164], "900 K": [-677, -592, -396, -200]}, "seebeck_coefficient_with_scattering_by_density_of_states_microvolt_per_K": {"300 K": [-626, -428, -235, -69], "600 K": [-709, -511, -314, -127], "900 K": [-670, -553, -357, -163]}, "seebeck_coefficient_by_axis_microvolt_per_K": {"a": {"300 K": [-670, -472, -276, -95], "600 K": [-742, -544, -346, -155], "900 K": [-663, -582, -387, -192]}, "c": {"300 K": [-694, -496, -300, -124], "600 K": [-770, -572, -374, -180], "900 K": [-699, -606, -410, -213]}}, "conductivity_over_relaxation_time_1e18_per_ohm_m_s": {"300 K": [0.013, 0.13, 1.3, 11], "600 K": [0.01, 0.1, 1.0, 9.2], "900 K": [0.013, 0.084, 0.83, 7.6]}, "conductivity_over_relaxation_time_by_axis_1e18_per_ohm_m_s": {"a": {"300 K": [0.013, 0.13, 1.3, 11], "600 K": [0.0099, 0.099, 0.98, 8.5], "900 K": [0.012, 0.077, 0.75, 6.8]}, "c": {"300 K": [0.012, 0.12, 1.2, 12], "600 K": [0.011, 0.11, 1.1, 11], "900 K": [0.015, 0.098, 0.97, 9.2]}}, "undoped_seebeck_coefficient_microvolt_per_K": {"600 K": -818, "900 K": -586}, "undoped_seebeck_coefficient_with_scattering_by_density_of_states_microvolt_per_K": {"600 K": -971, "900 K": -631}, "undoped_seebeck_coefficient_by_axis_microvolt_per_K": {"a": {"600 K": -809, "900 K": -565}, "c": {"600 K": -834, "900 K": -619}}, "undoped_conductivity_over_relaxation_time_1e18_per_ohm_m_s": {"600 K": 0.00011, "900 K": 0.0083}, "undoped_conductivity_over_relaxation_time_by_axis_1e18_per_ohm_m_s": {"a": {"600 K": 0.0001, "900 K": 0.0077}, "c": {"600 K": 0.00012, "900 K": 0.0095}}, "undoped_carriers_of_each_sign_per_cm3": {"600 K": 9000000000000000.0, "900 K": 8.6e+17}, "fermi_level_above_the_conduction_band_bottom_eV": {"300 K": [-0.14, -0.08, -0.02, 0.07], "600 K": [-0.34, -0.22, -0.1, 0.04], "900 K": [-0.53, -0.38, -0.2, -0.01]}, "conductivity_mass_in_electron_masses": {"300 K": [2.2, 2.2, 2.2, 2.5], "600 K": [2.7, 2.7, 2.8, 3.0], "900 K": [3.4, 3.4, 3.4, 3.7]}, "seebeck_mass_in_electron_masses": {"300 K": [4.2, 4.2, 4.1, 3.8], "600 K": [3.7, 3.7, 3.7, 3.5], "900 K": [3.4, 3.4, 3.4, 3.2]}, "highest_power_factor_over_relaxation_time_1e10_W_per_m_K2_s": {"300 K": 14, "600 K": 25, "900 K": 31}, "doping_at_that_power_factor_per_cm3": {"300 K": 5e+20, "600 K": 9e+20, "900 K": 1e+21}, "seebeck_coefficient_at_that_power_factor_microvolt_per_K": {"300 K": -160, "600 K": -177, "900 K": -200}, "gap_of_these_bands_eV": 1.22}, "ground_state": {"method": "r²SCAN+U", "program": "dft", "energy_above_hull_meV_per_atom": 14, "magnetic_order": "none"}, "notes_on_the_results": {"notes": ["The undoped crystal's own electrons and holes change the coefficient by 10 μV/K or more up to 10¹⁸ per cm³ at 900 K, and the second set's often at heavier doping and lower temperature too. Those values hang on the gap, and on giving electrons and holes the same relaxation time. HSE06 gives these bands a gap of 2.47 eV.", "The bands have a gap of 1.22 eV, against a gap of 1.33 eV without spin–orbit coupling.", "Within 0.3 eV of their bottom, the conduction bands have minima at L (3 valleys) and at H (2 valleys, 0.17 eV higher). Valleys with a barrier of under 15 meV between them count as one.", "The undoped values hang on the gap, and the coefficient above all on the assumption that electrons and holes have the same relaxation time. At 600 K they hold only for a perfect crystal, since a real one's defects can outnumber so few carriers. At 600 K the coefficient can be tens of μV/K off, since the sums count no state over 18 kT from the Fermi level. At 300 K the gap is too wide for the sums to give them.", "The highest power factor is sought among the dopings of 10¹⁷ to 10²¹ per cm³ that give the coefficient the carriers' own sign, and leave the Fermi level within 0.5 eV of the gap. At 900 K it is still rising at one of those limits."]}, "run_times": {"this_property": ["r²SCAN+U+SOC single point with band energies, 2 runs (10 atoms, 80 k-points): 6 s (bands at 46 k-points) and 14 s (bands at 51 k-points) on 16 vCPUs.", "BoltzTraP2, band interpolation and Boltzmann transport (10 atoms, 8 bands, 57 irreducible k-points): 5 s on 4 vCPUs (AMD EPYC).", "BoltzTraP2, band interpolation and search for valleys (10 atoms, 8 bands, 57 irreducible k-points): 2 s on 4 vCPUs (AMD EPYC).", "Together these used 5.8 vCPU-minutes."]}}